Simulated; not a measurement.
{"formula": "Rb2AgCrCl6", "space_group": "Fm-3m", "property": "magnetic ground state among collinear orders", "method": {"name": "r²SCAN+U+rVV10 (U = 1 eV on Cr)", "program": "dft", "known_error": "On oxides and halides with a U in our tests, it told rightly whether a magnet has a net moment or is an antiferromagnet in 158 of 184, missed measured ordered moments by 0.3 μB on average, and gave an order to 10 of 11 that really have none. Its competing phases and elements may have used any of our builds. Put on one zero, their energies agreed within 0.13 meV per atom in nine of ten, but about one magnetic run in fifty ended in another state."}, "notes": ["The moments are spins alone, and a site's is that within a sphere whose radius is about 0.4 of its atom's shortest bond.", "In our tests on five chlorides and bromides, the gap in r²SCAN with a U was up to 1.5 eV too narrow."], "caution": "Some of these results are doubtful; see the notes after them.", "structure": {"cell": {"a": 10.02}, "sites": [["Rb", "8c", 0.25, 0.25, 0.25], ["Ag", "4a", 0, 0, 0], ["Cr", "4b", 0.5, 0.5, 0.5], ["Cl", "24e", 0.2643, 0, 0]], "relaxed_in": "r²SCAN+U+rVV10 (U = 1 eV on Cr)", "starting_structure": "a calculated one from the Alexandria database"}, "values": {"magnetic_order": "antiferromagnetic", "kind_of_order_is_decided_in_this_method": true, "net_moment_μB_per_formula_unit": 0.0, "site_moments_μB": {"Cr": [2.79, -2.79]}, "list_of_orders": [{"order": "the ground state's order (spins opposed in half of the Cr–Cr pairs at 7.09 Å)", "energy_meV_per_magnetic_atom": -6.0}, {"order": "spins opposed in 2/3 of the Cr–Cr pairs at 7.09 Å", "energy_meV_per_magnetic_atom": -4.7}, {"order": "parallel spins", "energy_meV_per_magnetic_atom": 0}, {"order": "no moments", "energy_meV_per_magnetic_atom": 3592}]}, "ground_state": {"method": "r²SCAN+U+rVV10", "program": "dft", "energy_above_hull_meV_per_atom": 0}, "notes_on_the_results": {"notes": ["By their coarse meshes of k-points, the list's energies can be several meV off.", "Spins are opposed in half of the Cr–Cr pairs at 7.09 Å and in all at 10.02 Å. The spins form alternating (111) layers, 5.8 Å apart. With its spins parallel, the net moment is 3.00 μB per formula unit, which counts the spin outside the spheres too.", "This is the lowest state found from four collinear starts. The list's distances and energies, per Cr, are from rougher runs with fewer k-points, on the structure relaxed from parallel spins. With the full k-points, and relaxed only where that promised a gain, this state lies 5.4 meV per Cr below parallel spins. Relaxing this order promised next to no gain, so its structure is the one to which the parallel start relaxed. In the list, the state at +3592 is a metal."]}}